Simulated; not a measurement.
{"fragment": "PFO", "formula": "POF", "face": "Mo(110)", "about": "Part of a network of reactions for the thermal atomic layer deposition of Mo on itself. The slab was cut from the crystal at rev-vdW-DF2's lattice (a = 3.149 Å), and is 6.7 Å thick, with its lowest 50% of atoms held. In rev-vdW-DF2's tests of this slab with Cl, CO and an adatom, a finer k-mesh than the energies' moved an energy of adsorption by up to 0.03 eV (1.5%), a wider cell (where the site was the same) by 0.02 eV (0.8%), and more held layers by 0.02 eV (0.9%), where the percentages are of those energies' mean size. ", "method": "Plane-wave PAW DFT. rev-vdW-DF2 made the structures and vibrations, from starts that learned potentials proposed, and r²SCAN+rVV10, optB88-vdW and RPBE are single points on those structures. optB88-vdW is close kin to rev-vdW-DF2, so their agreement shows little, and RPBE has no dispersion, so it binds large fragments too weakly. A star marks what is adsorbed. Each fragment is alone in its cell on a clean face, where a film that grows is crowded and rough. Energies are electronic, with no zero-point energy unless they say so. The slab is Mo64, with its lowest 32 atoms held, in a cell of 1.12 nm² by 22.5 Å, with a dipole correction. Its k-mesh is 2×2 shifted for structures and 3×3 for energies, which are extrapolated from a Gaussian smearing of 0.2 eV. Each energy had a search for lower electronic states. rev-vdW-DF2's also tested for a magnet, and the other methods have spin only where it found one. Free molecules and solids were relaxed in rev-vdW-DF2 too, in cells and meshes of their own, and each method has one cutoff for them and the slab. Atoms count as bonded within 1.22 times the sum of their covalent radii plus 0.1 Å, and hollows of different stacking aren't told apart. Wavenumbers are with the slab held still, so by the reduced mass the stretch of a bond to one of its atoms is too low, by up to about half where that atom is much the lighter.", "search": "The learned potential PET-MAD relaxed 112 starts, which were made by docking it at random sites. It then tried 64 changes to the lowest. Another learned potential relaxed 144 more starts. DFT relaxed 2 of the proposed structures.", "known_errors": ["Against 9 binding energies of H, O and small molecules on Ru, Rh and Ir, derived from measurements, the mean absolute error was 0.33 eV (29% of the mean size) in rev-vdW-DF2, 0.49 (43%) in r²SCAN+rVV10, 0.33 (29%) in optB88-vdW and 0.29 (25%) in RPBE. In rev-vdW-DF2, all of them were too strong. RPBE's error is mostly that of NH₃ and two alkanes, which it binds too weakly or not at all. In rev-vdW-DF2, 7 differences between them of over 0.2 eV (0.61 on average) were 25% off, and 100% had the right sign. So rev-vdW-DF2 missed our pass mark (0.2 eV and 25%, with differences under 50% off and 85% right in sign). Trends between faces are barely tested. No measured case had a halogen, a precursor or a large ligand, or was on Mo or a compound.", "A random 75 early fragments were searched again, about three times as hard and from another seed. In rev-vdW-DF2 that found a state over 0.1 eV lower (3% of a mean formation energy) in 6 of them, by at most 0.8 eV. The larger ones among them had had about 50 to 65 starts on PET-MAD, where later ones have 112."], "first_starts_that_became_something_else_on_PET-MAD": {"PO* + F*": 25, "PF* + O*": 4, "F* + O* + P*": 2}, "formation_energy_eV": {"reaction": "H2O(g) + PH3(g) + HF(g) → PFO* + 3 H2(g)", "rev-vdW-DF2": -3.04, "r²SCAN+rVV10": -3.24, "optB88-vdW": -3.09, "RPBE": -2.09, "range": "1.15 eV, 40% of their mean size (0.20 eV without RPBE)", "signs": "agree"}, "in_rev-vdW-DF2": {"bonded": "O to 2 Mo; P to 4 Mo", "bonds_to_the_slab_Å": {"O1–Mo(s)": [2.16, 2.22], "P2–Mo(s)": [2.36, 2.51, 2.63, 3.1]}, "own_bonds_Å": {"O1–P2": 1.66, "P2–F3": 1.6}, "bader_charge_e": -1.01, "bader_charges_e": {"O1": -1.31, "P2": 1.09, "F3": -0.79}, "work_function_eV": {"clean": 4.84, "with_it": 5.11}, "d_band_centre_of_the_bonded_atoms_when_clean_eV": -0.21, "largest_move_of_a_slab_atom_Å": 0.15, "wavenumbers_cm-1": "96 111 174 240 262 315 459 690 789", "poses_and_their_eV_above_it_on_the_structures_mesh": [["O to 2 Mo; P to 4 Mo", 0.0], ["O to 1 Mo; P to 4 Mo", 0.54]], "structure_Å": "O1 0.00 0.00 1.76; P2 -1.65 -0.11 1.79; F3 -1.92 -0.05 3.36; Mo(s) 0.65 -1.34 0.12; Mo(s) -0.27 1.29 0.05; Mo(s) -2.17 -1.51 -0.04; Mo(s) -2.97 1.22 0.11"}, "run_times": ["a search for a fragment's poses with the learned potential PET-MAD (67 atoms): 333 s on 16 vCPUs (AMD EPYC).", "relaxations with a learned potential, and not DFT (67 atoms): 20 s on one shared H100.", "rev-vdW-DF2 relaxation of a slab, 3 runs (64 to 67 atoms): 29 to 112 s each on 16 vCPUs (AMD EPYC).", "rev-vdW-DF2 single point on a slab, with a search for lower electronic states, 3 runs (64 to 67 atoms): 19 to 432 s each on 16 vCPUs (AMD EPYC).", "r²SCAN+rVV10 single point on a slab, with a search for lower electronic states, 2 runs (64 to 67 atoms): 123 to 148 s each on 16 vCPUs (AMD EPYC).", "optB88-vdW single point on a slab, with a search for lower electronic states, 2 runs (64 to 67 atoms): 36 to 37 s each on 16 vCPUs (AMD EPYC).", "RPBE single point on a slab, with a search for lower electronic states, 2 runs (64 to 67 atoms): 32 to 55 s each on 16 vCPUs (AMD EPYC).", "rev-vdW-DF2 force constants of an adsorbate by finite differences in the DFT code (67 atoms): 234 s on 16 vCPUs (AMD EPYC)."]}